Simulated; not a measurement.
{"material": "amorphous B₀.₅Sc₀.₅O₀.₉₁N₀.₃₉ on GaN", "family": "amorphous insulators on GaN and silicon carbide", "design": {"channel": "GaN", "host": "Sc", "guest": "B", "share": 0.5, "nitrogen": 0.3}, "what": "one cell of amorphous B₀.₅Sc₀.₅O₀.₉₁N₀.₃₉", "formula": "Sc26B26N20O48", "method": "Quenched from the melt with the learned potential PET-MAD, which also gave the vibrations, and relaxed with its cell in r²SCAN (our DFT code). The gap with vibrations is from one snapshot, so its difference from the gap at rest is noisy. A gap is at Γ. It passes over one filled level for every 20 anions, and up to as many empty ones that are spread over fewer than ten atoms. The optical permittivity is from r²SCAN in VASP.", "check_against_measurements": {"summary": "Barriers for holes were compared with 18 photoemission values from three groups, mostly of simple oxides on GaN. A change of insulator within one group's values was 0.63 eV off, against 1.03 eV for predicting no change, but among the metal oxides alone it was hardly better than predicting no change. Barriers for electrons failed the same check (1.6 eV off, no better than no change), and oxynitrides, the interface's own dipole and the other properties are unchecked.", "properties": {"barrier for holes": {"bar": "missed, with an error in a change of 0.63 eV, where 0.5 was allowed and predicting no change gives 1.03", "least_change_taken_as_resolved": "0.65 eV"}}, "failed": {"barrier for electrons": "an error in a change of 1.63 eV, against a bar of 0.50 and 1.60 for predicting no change"}}, "known_limit": "Against 12 measured cases on GaN and SiC, ten of this method's conduction edges were within about 0.8 eV, as often high as low. MgO's was about 3 eV too low, and that of an oxide of Al and Ti 1.5 eV too high. So a change in the barrier for electrons between insulators was no better than predicting none.", "caveats": ["By our own rule, a cell is partly crystallised if its cations' strongest Bragg peak is over half a perfect crystal's. Glassy ones have 0.15 to 0.4 of it, and some lie between.", "The hybrid's gaps of these glasses can miss those of real films by about 2 eV either way. Silica's is 9.9 eV against a measured 8.9 (Afanas'ev and Stesmans, 2000), and MgO's barriers on GaN are 2.3 eV for holes and 0.1 for electrons, against a measured 1.2 and 2.8 (Supardan and colleagues, 2019)."], "quench_ps": 14.4, "partly_crystallised": false, "density_g_cm3": 2.86, "optical_permittivity_zz": 3.753, "gap_ev": {"r2scan": 3.748, "hse06": 4.619, "dielectric_dependent_pbe0": 5.532, "dielectric_dependent_pbe0_with_vibrations": 5.616}, "cations": {"B": {"anions_around": 2.885, "median_bond_angstrom": 1.4}, "Sc": {"anions_around": 5.923, "median_bond_angstrom": 2.153}}, "largest_force_left_ev_angstrom": 2.045, "structure_from_learned_potential": {"lattice_angstrom": [[11.477, 0.0, 0.0], [0.0, 11.477, 0.0], [0.0, 0.0, 11.477]], "sites_fractional": [["O", 0.5649, 0.528, 0.1499], ["N", 0.2361, 0.9097, 0.1441], ["Sc", 0.5708, 0.3578, 0.1126], ["N", 0.5025, 0.2515, 0.2621], ["O", 0.4335, 0.6126, 0.6805], ["B", 0.7339, 0.5848, 0.761], ["B", 0.807, 0.0251, 0.0701], ["O", 0.7332, 0.6959, 0.1957], ["O", 0.31, 0.5531, 0.1627], ["Sc", 0.845, 0.3799, 0.1575], ["O", 0.1728, 0.2729, 0.9381], ["O", 0.1499, 0.1065, 0.103], ["B", 0.6044, 0.4436, 0.6525], ["O", 0.8306, 0.7565, 0.9801], ["B", 0.8638, 0.1629, 0.8933], ["O", 0.1748, 0.0012, 0.7456], ["B", 0.4327, 0.0654, 0.4333], ["O", 0.2662, 0.4574, 0.8848], ["O", 0.0788, 0.7487, 0.5271], ["B", 0.6282, 0.2518, 0.3035], ["B", 0.4727, 0.684, 0.9357], ["Sc", 0.1308, 0.3048, 0.1083], ["B", 0.3053, 0.4639, 0.2405], ["B", 0.7128, 0.8835, 0.4473], ["B", 0.1788, 0.1005, 0.4659], ["N", 0.3557, 0.6994, 0.9376], ["N", 0.5869, 0.6887, 0.9443], ["N", 0.005, 0.4754, 0.7506], ["B", 0.8875, 0.3999, 0.4537], ["O", 0.72, 0.6752, 0.688], ["Sc", 0.3903, 0.537, 0.5229], ["O", 0.4847, 0.8526, 0.6898], ["O", 0.4563, 0.7838, 0.1886], ["Sc", 0.009, 0.0859, 0.2269], ["O", 0.2257, 0.1728, 0.398], ["B", 0.9286, 0.059, 0.719], ["Sc", 0.3399, 0.9356, 0.6559], ["N", 0.9001, 0.9775, 0.1387], ["N", 0.5035, 0.0884, 0.1106], ["O", 0.0774, 0.6712, 0.0944], ["B", 0.9484, 0.2641, 0.3113], ["B", 0.4861, 0.1308, 0.2251], ["Sc", 0.446, 0.1463, 0.9214], ["Sc", 0.4166, 0.2485, 0.6568], ["O", 0.0762, 0.4717, 0.0718], ["Sc", 0.078, 0.8257, 0.8024], ["O", 0.9155, 0.7526, 0.789], ["O", 0.7183, 0.4124, 0.022], ["O", 0.7229, 0.9123, 0.7843], ["O", 0.9201, 0.7589, 0.2376], ["Sc", 0.7755, 0.8738, 0.2359], ["O", 0.0879, 0.9237, 0.2896], ["Sc", 0.5601, 0.7109, 0.6059], ["B", 0.9452, 0.4428, 0.6599], ["Sc", 0.8187, 0.8412, 0.6628], ["O", 0.2274, 0.605, 0.5792], ["N", 0.8977, 0.3779, 0.3418], ["O", 0.3306, 0.2704, 0.8107], ["O", 0.8547, 0.1099, 0.6452], ["N", 0.9568, 0.0973, 0.8347], ["Sc", 0.3821, 0.8579, 0.0465], ["B", 0.1736, 0.7112, 0.5856], ["O", 0.271, 0.8391, 0.3451], ["Sc", 0.8146, 0.1099, 0.4786], ["O", 0.7015, 0.2998, 0.2211], ["O", 0.6372, 0.8888, 0.354], ["O", 0.4031, 0.9662, 0.4905], ["N", 0.1217, 0.6447, 0.8513], ["O", 0.8203, 0.263, 0.853], ["O", 0.814, 0.1197, 0.9969], ["Sc", 0.4476, 0.8516, 0.354], ["O", 0.5088, 0.3042, 0.9644], ["N", 0.6689, 0.2029, 0.4081], ["N", 0.9795, 0.2603, 0.1837], ["B", 0.2053, 0.89, 0.2656], ["B", 0.2564, 0.3373, 0.8761], ["O", 0.5969, 0.1416, 0.8365], ["O", 0.2551, 0.3576, 0.2286], ["B", 0.8555, 0.7034, 0.8783], ["O", 0.5232, 0.9438, 0.9632], ["O", 0.8011, 0.5948, 0.862], ["N", 0.986, 0.9451, 0.6689], ["O", 0.221, 0.783, 0.6784], ["Sc", 0.5854, 0.0098, 0.7201], ["B", 0.5895, 0.1575, 0.4903], ["B", 0.1003, 0.9924, 0.6503], ["O", 0.4133, 0.0746, 0.7256], ["Sc", 0.4655, 0.6199, 0.2479], ["B", 0.5767, 0.0046, 0.0609], ["B", 0.0607, 0.5589, 0.8042], ["B", 0.2288, 0.0172, 0.0811], ["N", 0.9554, 0.1601, 0.3797], ["O", 0.3489, 0.3689, 0.5458], ["N", 0.8338, 0.9195, 0.4361], ["Sc", 0.2911, 0.6243, 0.7648], ["B", 0.8516, 0.6697, 0.197], ["O", 0.5654, 0.3349, 0.6841], ["N", 0.4607, 0.173, 0.488], ["Sc", 0.6576, 0.3086, 0.8553], ["N", 0.8913, 0.5646, 0.14], ["N", 0.1437, 0.0152, 0.5352], ["O", 0.6362, 0.0829, 0.5715], ["Sc", 0.6769, 0.8483, 0.9381], ["O", 0.4724, 0.6897, 0.43], ["B", 0.0119, 0.5697, 0.1052], ["Sc", 0.3634, 0.2946, 0.3854], ["O", 0.6801, 0.4791, 0.7463], ["O", 0.6755, 0.8383, 0.5509], ["Sc", 0.0294, 0.8461, 0.1116], ["Sc", 0.214, 0.5839, 0.0084], ["O", 0.0805, 0.9064, 0.9505], ["O", 0.3753, 0.4801, 0.3401], ["Sc", 0.7067, 0.5883, 0.0457], ["Sc", 0.1203, 0.0833, 0.9007], ["Sc", 0.0146, 0.8909, 0.4553], ["O", 0.577, 0.5085, 0.5598], ["O", 0.4452, 0.0476, 0.3111], ["O", 0.2944, 0.0262, 0.9795], ["N", 0.8864, 0.4182, 0.5662], ["N", 0.6944, 0.9642, 0.085]]}, "structure_after_r2scan": {"lattice_angstrom": [[11.449, -0.307, -0.074], [-0.307, 11.194, 0.146], [-0.074, 0.146, 11.328]], "sites_fractional": [["O", 0.5732, 0.5104, 0.1418], ["N", 0.2409, 0.8952, 0.1506], ["Sc", 0.5696, 0.3353, 0.0916], ["N", 0.5183, 0.2664, 0.2636], ["O", 0.4312, 0.606, 0.6678], ["B", 0.7295, 0.5851, 0.722], ["B", 0.8244, 0.0364, 0.0704], ["O", 0.7207, 0.6932, 0.2165], ["O", 0.2846, 0.5659, 0.138], ["Sc", 0.8823, 0.383, 0.2173], ["O", 0.1567, 0.2772, 0.9504], ["O", 0.1641, 0.0997, 0.1103], ["B", 0.5825, 0.4355, 0.6268], ["O", 0.8121, 0.741, 0.9741], ["B", 0.8803, 0.17, 0.8849], ["O", 0.1868, 0.0009, 0.7588], ["B", 0.441, 0.0728, 0.4319], ["O", 0.2506, 0.4566, 0.8661], ["O", 0.0733, 0.7658, 0.516], ["B", 0.6443, 0.266, 0.3], ["B", 0.455, 0.6735, 0.9238], ["Sc", 0.1417, 0.3116, 0.1214], ["B", 0.3235, 0.4866, 0.2162], ["B", 0.7049, 0.9059, 0.4489], ["B", 0.1626, 0.127, 0.4544], ["N", 0.3393, 0.6963, 0.9201], ["N", 0.569, 0.6774, 0.9404], ["N", 0.9756, 0.438, 0.7722], ["B", 0.9121, 0.3522, 0.5155], ["O", 0.7168, 0.6799, 0.6475], ["Sc", 0.383, 0.5469, 0.5033], ["O", 0.4717, 0.8619, 0.7047], ["O", 0.4709, 0.7652, 0.197], ["Sc", 0.0366, 0.0813, 0.2401], ["O", 0.2182, 0.1824, 0.3673], ["B", 0.933, 0.0465, 0.7248], ["Sc", 0.3357, 0.9503, 0.6549], ["N", 0.9162, 0.9886, 0.1416], ["N", 0.5408, 0.1129, 0.1144], ["O", 0.0571, 0.6692, 0.0723], ["B", 0.989, 0.245, 0.3582], ["B", 0.5029, 0.1426, 0.2263], ["Sc", 0.4575, 0.1184, 0.9215], ["Sc", 0.3761, 0.2513, 0.6476], ["O", 0.0465, 0.4609, 0.0845], ["Sc", 0.0794, 0.8252, 0.7943], ["O", 0.9054, 0.7735, 0.7847], ["O", 0.6923, 0.4041, 0.9746], ["O", 0.6974, 0.8842, 0.7869], ["O", 0.9149, 0.7591, 0.2321], ["Sc", 0.7845, 0.8796, 0.2466], ["O", 0.0981, 0.9188, 0.2996], ["Sc", 0.5477, 0.7382, 0.6167], ["B", 0.9026, 0.3418, 0.7404], ["Sc", 0.8096, 0.8594, 0.6532], ["O", 0.2222, 0.6179, 0.5583], ["N", 0.9317, 0.3518, 0.3998], ["O", 0.2542, 0.2604, 0.7757], ["O", 0.8216, 0.0492, 0.6761], ["N", 0.9693, 0.1073, 0.8279], ["Sc", 0.3816, 0.8259, 0.0581], ["B", 0.1682, 0.724, 0.5694], ["O", 0.2753, 0.8247, 0.3557], ["Sc", 0.8164, 0.1444, 0.5174], ["O", 0.7209, 0.3134, 0.2148], ["O", 0.6377, 0.9012, 0.3473], ["O", 0.4187, 0.9689, 0.4932], ["N", 0.1033, 0.6344, 0.8227], ["O", 0.8361, 0.272, 0.8286], ["O", 0.8368, 0.1381, 0.9944], ["Sc", 0.4491, 0.853, 0.3529], ["O", 0.4881, 0.2894, 0.9383], ["N", 0.6798, 0.2118, 0.4073], ["N", 0.0104, 0.259, 0.231], ["B", 0.2095, 0.8776, 0.2758], ["B", 0.222, 0.336, 0.8596], ["O", 0.6184, 0.1249, 0.8524], ["O", 0.288, 0.3651, 0.2073], ["B", 0.8396, 0.7078, 0.8636], ["O", 0.52, 0.936, 0.9985], ["O", 0.7853, 0.5988, 0.831], ["N", 0.0029, 0.9633, 0.6581], ["O", 0.2192, 0.7908, 0.6678], ["Sc", 0.595, 0.0155, 0.7134], ["B", 0.5929, 0.1874, 0.4964], ["B", 0.1207, 0.0159, 0.6561], ["O", 0.4217, 0.088, 0.7362], ["Sc", 0.5484, 0.6255, 0.2683], ["B", 0.5939, 0.0114, 0.0738], ["B", 0.0353, 0.5368, 0.7931], ["B", 0.2384, 0.0084, 0.0876], ["N", 0.0003, 0.1313, 0.4227], ["O", 0.3255, 0.3745, 0.5227], ["N", 0.8304, 0.9166, 0.4452], ["Sc", 0.2788, 0.6202, 0.7442], ["B", 0.8379, 0.667, 0.2027], ["O", 0.5234, 0.3444, 0.6915], ["N", 0.4634, 0.185, 0.4862], ["Sc", 0.6411, 0.3053, 0.8347], ["N", 0.873, 0.5602, 0.1475], ["N", 0.1821, 0.0584, 0.5548], ["O", 0.6443, 0.151, 0.6011], ["Sc", 0.6661, 0.8425, 0.9468], ["O", 0.4937, 0.7029, 0.4413], ["B", 0.9915, 0.567, 0.1019], ["Sc", 0.3699, 0.3044, 0.3692], ["O", 0.6806, 0.4726, 0.7021], ["O", 0.6522, 0.8942, 0.5584], ["Sc", 0.0346, 0.8465, 0.1097], ["Sc", 0.1936, 0.582, 0.9881], ["O", 0.0808, 0.9043, 0.949], ["O", 0.3956, 0.5088, 0.3148], ["Sc", 0.6993, 0.5697, 0.0239], ["Sc", 0.1368, 0.0927, 0.9029], ["Sc", 0.0104, 0.9234, 0.4668], ["O", 0.5571, 0.4775, 0.5195], ["O", 0.4508, 0.055, 0.3077], ["O", 0.3021, 0.0241, 0.9854], ["N", 0.8794, 0.3083, 0.6191], ["N", 0.7108, 0.9723, 0.0853]]}, "run_times": ["r²SCAN and HSE06 on the channel's crystal in our DFT code (4 atoms): 11 s on 16 vCPUs (Intel Xeon).", "melt, quench and vibrations of the glass with PET-MAD, 6 runs (120 atoms): 2,252 to 2,642 s each on 4 vCPUs (AMD EPYC).", "r²SCAN relaxation of the glass in our DFT code, 6 runs (120 atoms): 533 to 1,695 s each on 16 vCPUs (AMD EPYC, Intel Xeon).", "levels of the glass in our DFT code, once with HSE06 and twice with dielectric-dependent PBE0, 6 runs (120 atoms): 348 to 788 s each on 16 vCPUs (Intel Xeon).", "melt and quench of the insulator on the channel with PET-MAD, 10 runs (305 atoms): 842 to 1,966 s each on 16 vCPUs (AMD EPYC, Intel Xeon).", "r²SCAN relaxation of the stack in our DFT code, 10 runs (395 atoms): 420 to 1,782 s each on 16 vCPUs (Intel Xeon)."]}